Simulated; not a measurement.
{"formula": "La2NiPt3As4", "space_group": "P-4m2", "property": "Bader charges", "method": {"name": "r²SCAN, with Bader's analysis of the density", "program": "our DFT code", "known_error": "In our tests on over 100 crystals, our DFT code's and VASP's mean charges of an element differed by 0.01 e in the median, and by about 0.3 e at most, in perchlorates, where our DFT code's match a calculation with all the electrons."}, "notes": ["Sites are numbered by element in the order of the structure's list, and are given only where an element's atoms differ by 0.05 e or more.", "A Bader charge is not an oxidation state: in a salt it's usually smaller, and in an alloy it also counts how the atoms share the space.", "Our own script averages the atoms' charges, and gives any maximum of the density on a bond between two like atoms of a non-metal or metalloid to those atoms.", "Electrons between the atoms, as in an electride, count as an atom's unless the density has a maximum there.", "The values leave out spin–orbit coupling."], "values": {"mean_charges_e": {"La": 1.66, "Ni": -0.05, "Pt": -0.83, "As": -0.2}, "charges_of_unlike_sites_e": {"As1": -0.03, "As2": -0.03, "As3": -0.36}, "mean_basin_volumes_Å3": {"La": 21.1, "Ni": 14.3, "Pt": 21.4, "As": 17.9}}, "structure": {"cell": {"a": 4.436, "c": 9.785}, "sites": [["La", "2g", 0, 0.5, 0.2449], ["Ni", "1a", 0, 0, 0], ["Pt", "1b", 0.5, 0.5, 0], ["Pt", "2g", 0, 0.5, 0.6202], ["As", "1c", 0.5, 0.5, 0.5], ["As", "1d", 0, 0, 0.5], ["As", "2g", 0, 0.5, 0.876]], "relaxed_in": "r²SCAN", "starting_structure": "a calculated one from the Alexandria database"}, "ground_state": {"method": "r²SCAN", "program": "our DFT code", "energy_above_hull_meV_per_atom": 75, "magnetic_order": "none"}, "run_times": {"this_property": ["Our DFT code, r²SCAN single point with Bader charges (10 atoms, 486 k-points): 56 s on 4 vCPUs (AMD EPYC)."]}}